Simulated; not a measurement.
{"step": "CH3CCH2* → CH3CCH* + H*", "face": "W(110)", "about": "Part of a network of reactions for the thermal atomic layer deposition of W on itself. The slab was cut from the crystal at rev-vdW-DF2's lattice (a = 3.172 Å), and is 6.7 Å thick, with its lowest 50% of atoms held. In rev-vdW-DF2's tests of this slab with Cl, CO and an adatom, a finer k-mesh than the energies' moved an energy of adsorption by up to 0.04 eV (2.1%), a wider cell (where the site was the same) by 0.010 eV (0.5%), and more held layers by 0.02 eV (0.8%), where the percentages are of those energies' mean size.", "method": "Plane-wave PAW DFT in our DFT code. rev-vdW-DF2 made the structures and vibrations, from starts that learned potentials proposed, and r²SCAN+rVV10, optB88-vdW and RPBE are single points on those structures. optB88-vdW is close kin to rev-vdW-DF2, so their agreement shows little, and RPBE has no dispersion, so it binds large fragments too weakly. A star marks what is adsorbed. Each fragment is alone in its cell on a clean face, where a film that grows is crowded and rough. Energies are electronic, with no zero-point energy unless they say so. The slab is W64, with its lowest 32 atoms held, in a cell of 1.14 nm² by 22.5 Å, with a dipole correction. Its k-mesh is 3×3 for structures and 3×3 for energies, which are extrapolated from a Gaussian smearing of 0.2 eV. Each energy had a search for lower electronic states. rev-vdW-DF2's also tested for a magnet, and the other methods have spin only where it found one. Wavenumbers are with the slab held still, so by the reduced mass the stretch of a bond to one of its atoms is too low, by up to about half where that atom is much the lighter. Reactants and products are each at their lowest found, and apart, from runs that aren't among those timed here. Atoms count as bonded within 1.22 times the sum of their covalent radii plus 0.1 Å, and hollows of different stacking aren't told apart.", "search": "The learned potential PET-MAD began 18 scans and 40 guesses with the bonds half made, and refined the lowest, which it also tried at 24 other places. Another learned potential climbed from 32 copies of the lowest tops. DFT tried 1 of the lowest paths, and a lower one may exist. Moves between sites and conformers are taken to be faster than the step. One calculator jumped between all these structures, which is the likely cause of any warning on its trajectory's energy.", "known_errors": ["Against 15 barriers of small molecules on Ru, Rh, Ir and NiAl, derived from measurements (three are those of functionals that match molecular beams, one of them RPBE), the mean absolute error was 0.41 eV (46% of the mean size) in rev-vdW-DF2, 0.50 (55%) in r²SCAN+rVV10, 0.35 (39%) in optB88-vdW and 0.16 (18%) in RPBE. On average rev-vdW-DF2 put the 7 from the gas 0.56 eV (77%) too low, the 5 splittings on the surface 0.29 eV (31%) too low and the 3 recombinations 0.28 eV (22%) too high. In rev-vdW-DF2, 29 differences between them of over 0.2 eV (0.87 on average) were 58% off, and 86% had the right sign. So rev-vdW-DF2 missed our pass mark (0.2 eV and 25%, with differences under 50% off and 85% right in sign). RPBE met it. Trends between faces are barely tested. No measured case had a halogen, a precursor or a large ligand, or was on Mo or a silicide.", "A random 162 steps were searched again on PET-MAD alone, about three times as hard and from another seed. In rev-vdW-DF2 its top was over 0.1 eV lower (about 14% of a typical barrier) in 24, and that much higher in 11. Only 10 of the lower ones were converged saddles that lead to the products, and those were at most 0.5 eV lower.", "As a test of the program alone, VASP made r²SCAN+rVV10 single points on the same structures for 1099 steps of smaller fragments without spin. Its barriers differed from our DFT code's by a mean 0.004 eV (0.6% of their mean size), and by at most 0.03."], "outcome": "The top is a saddle that was converged on DFT's forces, with a negative curvature along its mode. DFT relaxations from its two sides gave the structures before and after it. Those could stop at 0.05 eV/Å, so either may be a shelf and no true minimum. The saddle's mode hardly changes the reacting C–H distance, so it's mainly another motion, such as a turn, a slide or an approach to the slab.", "top_above_the_reactants_eV": {"rev-vdW-DF2": 0.06, "r²SCAN+rVV10": 0.02, "optB88-vdW": 0.07, "RPBE": 0.02, "range": "0.05 eV, of values near zero (0.05 eV without RPBE)"}, "reaction_energy_eV": {"rev-vdW-DF2": -1.36, "r²SCAN+rVV10": -1.57, "optB88-vdW": -1.34, "RPBE": -1.44, "range": "0.23 eV, 16% of their mean size (0.23 eV without RPBE)", "signs": "agree"}, "rates": {"about": "By transition-state theory, at kT/h over the highest in free energy of the top and the two sides, with no tunnelling, diffusion or count of equivalent paths. Where two fragments meet, a constant is per site, and is to be multiplied by both coverages. The adsorbate's atoms vibrate harmonically on a rigid slab, with imaginary modes and those under 50 cm⁻¹ raised to that, which understates the entropy of what is loosely bound.", "°C": [200, 300, 400], "forward": {"rev-vdW-DF2_zero_point_change_to_the_top_eV": -0.03, "rev-vdW-DF2_prefactor_over_the_top_at_300_°C_per_s": "7.4e+12", "log10_rate_constant_per_s": {"rev-vdW-DF2": [12.6, 12.6, 12.7], "r²SCAN+rVV10": [13.0, 13.0, 13.0], "optB88-vdW": [12.4, 12.5, 12.6], "RPBE": [12.9, 13.0, 13.0], "range": [0.6, 0.5, 0.4], "range_without_RPBE": [0.6, 0.5, 0.4]}}, "backward": {"rev-vdW-DF2_zero_point_change_to_the_top_eV": 0.03, "rev-vdW-DF2_prefactor_over_the_top_at_300_°C_per_s": "6.5e+12", "log10_rate_constant_per_s": {"rev-vdW-DF2": [-2.7, 0.0, 1.9], "r²SCAN+rVV10": [-4.5, -1.4, 0.7], "optB88-vdW": [-2.6, 0.1, 2.0], "RPBE": [-3.1, -0.3, 1.7], "range": [1.9, 1.5, 1.3], "range_without_RPBE": [1.9, 1.5, 1.3]}}}, "in_rev-vdW-DF2": {"apart": {"CH3CCH2*": "C to 2 W; H to 1 W; C to 3 W; C to 1 W", "CH3CCH*": "C to 3 W (×2)", "H*": "H to 3 W"}, "along_the_path": {"before": {"eV_against_the_top_on_the_structures_mesh": -0.06, "parting_C1–H2_Å": 1.16, "bonded": "C to 2 W; H to 1 W; C to 3 W; C to 1 W"}, "top": {"eV_against_the_top_on_the_structures_mesh": 0.0, "parting_C1–H2_Å": 1.22, "bonded": "C to 3 W (×2); H to 1 W"}, "after": {"eV_against_the_top_on_the_structures_mesh": -1.4, "parting_C1–H2_Å": 3.23, "bonded": "C to 3 W (×2); H to 3 W"}}, "at_the_top": {"bonds_to_the_slab_Å": {"C1–W(s)": [2.27, 2.31, 2.65], "H2–W(s)": [2.0], "C4–W(s)": [2.16, 2.3, 2.33]}, "own_bonds_Å": {"C1–H2": 1.22, "C1–H3": 1.1, "C1–C4": 1.48, "C4–C5": 1.52, "C5–H6": 1.1, "C5–H7": 1.11, "C5–H8": 1.1}, "bader_charge_e": -1.08, "bader_charges_e": {"C1": -0.47, "H2": -0.05, "H3": 0.06, "C4": -0.67, "C5": 0.01, "H6": 0.02, "H7": -0.0, "H8": 0.03}, "work_function_eV": {"clean": 5.02, "with_it": 4.48}, "d_band_centre_of_the_bonded_atoms_when_clean_eV": 0.0, "largest_move_of_a_slab_atom_Å": 0.09, "wavenumbers_cm-1": "180i 134 143 243 252 347 405 522 630 861 909 971 1023 1096 1152 1338 1347 1391 1415 1796 2851 2933 2934 2984", "structure_Å": "C1 0.00 0.00 1.73; H2 -1.13 -0.44 1.66; H3 -0.01 0.48 2.73; C4 1.04 -1.04 1.56; C5 1.77 -1.51 2.81; H6 2.13 -0.64 3.40; H7 2.66 -2.13 2.58; H8 1.10 -2.13 3.44; W(s) -0.45 -2.00 0.05; W(s) -1.40 0.69 0.04; W(s) 1.37 0.67 0.06; W(s) 2.29 -1.94 0.05"}}, "run_times": ["a search for a fragment's poses with the learned potential PET-MAD (72 atoms): 319 s on 16 vCPUs (Intel Xeon).", "a search for a step's saddles with the learned potential PET-MAD (72 atoms): 611 s on 16 vCPUs (Intel Xeon).", "rev-vdW-DF2 search for a saddle and its ends in our DFT code, with the learned potential PET-MAD choosing the steps (72 atoms): 681 s on 16 vCPUs (AMD EPYC).", "rev-vdW-DF2 relaxation of a slab in our DFT code (64 atoms): 78 s on 16 vCPUs (Intel Xeon).", "rev-vdW-DF2 single point on a slab in our DFT code, with a search for lower electronic states, 3 runs (64 to 72 atoms): 35 to 337 s each on 16 vCPUs (AMD EPYC).", "r²SCAN+rVV10 single point on a slab in our DFT code, with a search for lower electronic states, 2 runs (64 to 72 atoms): 196 to 201 s each on 16 vCPUs (Intel Xeon).", "optB88-vdW single point on a slab in our DFT code, with a search for lower electronic states, 2 runs (64 to 72 atoms): 75 to 94 s each on 16 vCPUs (AMD EPYC, Intel Xeon).", "RPBE single point on a slab in our DFT code, with a search for lower electronic states, 2 runs (64 to 72 atoms): 36 to 112 s each on 16 vCPUs (AMD EPYC, Intel Xeon).", "searches for saddles and their ends with a learned potential, and not DFT (72 atoms): 20 s on one shared H100.", "rev-vdW-DF2 force constants of an adsorbate by finite differences in our DFT code, 2 runs (72 atoms): 703 to 3,199 s each on 16 vCPUs (AMD EPYC, Intel Xeon)."]}